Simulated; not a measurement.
{"formula": "AlTi2V2N3", "space_group": "P6_3/mmc", "property": "magnetic moments under pressure", "method": {"name": "r²SCAN, from cells of slightly less and more volume with the shape and atoms relaxed, at 0 K", "program": "dft", "known_error": "In our tests of r²SCAN on three strongly magnetic metals, the net moment's fall with pressure was within 12% of the measured one in two of them, but three times too small in YFe₂, and in 29 crystals whose d ln m/d ln V was 1 or more, another meta-GGA found no magnetic order in half, and typically differed by a factor of two in the rest."}, "notes": ["The remaining notes are on the crystal's structure and ground state.", "r²SCAN can give a metal moments that are too large, or that the real one lacks, and can choose the wrong order."], "caution": "The crystal's structure or ground state is in some doubt; see the notes after the results.", "structure": {"cell": {"a": 2.946, "c": 22.895}, "sites": [["Al", "2c", "1/3", "2/3", 0.25], ["Ti", "4f", "1/3", "2/3", 0.0557], ["V", "4e", 0, 0, 0.1548], ["N", "2a", 0, 0, 0], ["N", "4f", "1/3", "2/3", 0.6078]], "relaxed_in": "r²SCAN", "starting_structure": "a calculated one, made by putting other elements into a structure from the Materials Project or the Crystallography Open Database and relaxing it with the learned potential PET-OMat"}, "values": {"log_moment_slope_with_log_volume": 2.98, "hydrostatic_bulk_modulus_GPa": 210}, "ground_state": {"method": "r²SCAN", "program": "dft", "energy_above_hull_meV_per_atom": 11, "magnetic_order": "antiferromagnetic"}, "notes_on_the_results": {"notes": ["With 2% less and more volume (steps of 0.02 in ln V), and the shape and atoms relaxed, in the same magnetic order, the pressure changes by +4.40 and −4.00 GPa, which is a bulk modulus of 210 GPa. Each 1% of volume changes a by 0.33% and c by 0.35%.", "The integral of the spin density's size, which is 0.39 μB per atom, changes by −5.87% when squeezed and by +6.04% when stretched, so d ln m/d ln V is 2.98.", "The remaining notes are on the crystal's structure and ground state.", "In its magnetic order, a distortion shifts atoms by up to 0.02 Å, which is averaged out in the structure that is given."]}, "run_times": {"this_property": ["r²SCAN relaxation in a fixed cell, 6 runs (32 atoms, 280 k-points, spin-polarised): from 63 s (2 steps) to 2.6 min (6 steps) on 16 vCPUs (AMD EPYC), summing to 10 min."]}}